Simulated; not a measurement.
{"formula": "Rb2Sb4S7", "space_group": "P2_1/c", "property": "spin–orbit splittings at the band edges", "method": {"name": "r²SCAN with spin–orbit coupling", "program": "dft", "known_error": "In our tests on 11 semiconductors with no atom heavier than tellurium, r²SCAN's split-off energies were typically 5% under the measured ones (in Carrier and Wei, arXiv:cond-mat/0403409), while its gaps are usually too narrow, and its spin splittings have had only one test against measurement (Sakano et al., arXiv:1205.3005)."}, "notes": ["The bands, and so the gap, were made self-consistent with spin–orbit coupling, with no atom moved.", "The crystal has an inversion, which with time reversal keeps every level twofold, so no band's spins are split.", "Coordinates of k are in the reciprocal axes of the conventional cell.", "The remaining notes are on the crystal's structure and ground state.", "A real form can lie above another if it is made at high pressure or temperature. DFT can also misrank two forms, as r²SCAN puts rutile above anatase, and hcp Co above bcc.", "The gap in r²SCAN+rVV10 is typically 20 to 30% too narrow, by our tests."], "caution": "The crystal's structure or ground state is in some doubt; see the notes after the results.", "values": {"r²SCAN_gap_without_the_coupling_eV": 1.47, "r²SCAN_gap_with_the_coupling_eV": 1.45, "valence_top_at": "near k = (0.31, 0, −0.71)", "conduction_bottom_at": "zone-boundary point k = (0.5, 0, 0)", "valence_spin_splitting_meV": 0, "valence_spin_splitting_coefficient_α_eV_Å": 0, "conduction_spin_splitting_meV": 0, "conduction_spin_splitting_coefficient_α_eV_Å": 0}, "structure": {"cell": {"a": 7.079, "b": 12.321, "c": 10.706, "beta": 128.38}, "sites": [["Rb", "4e", 0.1465, 0.0637, 0.3509], ["Sb", "4e", 0.3296, 0.1549, 0.0511], ["Sb", "4e", 0.4063, 0.6362, 0.6522], ["S", "2a", 0, 0, 0], ["S", "4e", 0.1723, 0.2284, 0.6494], ["S", "4e", 0.3188, 0.7003, 0.8261], ["S", "4e", 0.382, 0.5375, 0.2168]], "relaxed_in": "r²SCAN+rVV10", "starting_structure": "a measured one from the Crystallography Open Database"}, "ground_state": {"method": "r²SCAN+rVV10", "program": "dft", "energy_above_hull_meV_per_atom": 6, "magnetic_order": "none"}, "notes_on_the_results": {"notes": ["Without the coupling, neither edge is a threefold level that lies clear of the other bands, so no split-off energy is given.", "The remaining notes are on the crystal's structure and ground state.", "The crystal lies 6 meV per atom above another structure of this formula, one built by analogy with a form of K₂Sb₄S₇, in space group C2/c."]}, "run_times": {"this_property": ["r²SCAN single point, 2 runs (26 atoms): 16 s (16 k-points) and 32 s (60 k-points) on 4 vCPUs.", "r²SCAN single point with band energies, 2 runs (26 atoms, 16 k-points): 22 s (bands at 21 k-points) and 2.9 min (bands at 52 k-points) on 4 vCPUs.", "r²SCAN+SOC single point with band energies (26 atoms, 16 k-points, with a search for the band edges over many further k-points): 48 s on 16 vCPUs (AMD EPYC).", "Together these used 29 vCPU-minutes."]}}